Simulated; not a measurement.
{"fragment": "AlH2Cl", "formula": "AlH2Cl", "face": "NiAl(100)", "about": "Part of a network of reactions for the thermal atomic layer deposition of NiAl on itself. The slab was cut from the crystal at rev-vdW-DF2's lattice (a = 2.881 Å), and is 8.6 Å thick, with its lowest 57% of atoms held and Al outermost. In rev-vdW-DF2 its surface energy is 26% above that of the lowest face that was tried, (110), at chemical potentials midway between those of the film's equilibria with its two neighbouring solids. In rev-vdW-DF2's tests of this slab with Cl, CO and an adatom, a finer k-mesh than the energies' moved an energy of adsorption by up to 0.02 eV (1.4%), a wider cell (where the site was the same) by 0.007 eV (0.4%), and more held layers by 0.03 eV (1.9%), where the percentages are of those energies' mean size.", "method": "Plane-wave PAW DFT. rev-vdW-DF2 made the structures and vibrations, from starts that learned potentials proposed, and r²SCAN+rVV10, optB88-vdW and RPBE are single points on those structures. optB88-vdW is close kin to rev-vdW-DF2, so their agreement shows little, and RPBE has no dispersion, so it binds large fragments too weakly. A star marks what is adsorbed. Each fragment is alone in its cell on a clean face, where a film that grows is crowded and rough. Energies are electronic, with no zero-point energy unless they say so. The slab is Al48Ni36, with its lowest 48 atoms held, in a cell of 1.00 nm² by 25 Å, with a dipole correction. Its k-mesh is 2×2 shifted for structures and 3×3 shifted for energies, which are extrapolated from a Gaussian smearing of 0.2 eV. Each energy had a search for lower electronic states. rev-vdW-DF2's also tested for a magnet, and the other methods have spin only where it found one. Free molecules and solids were relaxed in rev-vdW-DF2 too, in cells and meshes of their own, and each method has one cutoff for them and the slab. Atoms count as bonded within 1.22 times the sum of their covalent radii plus 0.1 Å, and hollows of different stacking aren't told apart. Wavenumbers are with the slab held still, so by the reduced mass the stretch of a bond to one of its atoms is too low, by up to about half where that atom is much the lighter.", "search": "The learned potential PET-MAD relaxed 40 starts, which were made by docking it at random sites. It then tried 16 changes to the lowest. Another learned potential relaxed 96 more starts. DFT relaxed 6 of the proposed structures.", "known_errors": ["Against 9 binding energies of H, O and small molecules on Ru, Rh and Ir, derived from measurements, the mean absolute error was 0.33 eV (29% of the mean size) in rev-vdW-DF2, 0.49 (43%) in r²SCAN+rVV10, 0.33 (29%) in optB88-vdW and 0.29 (25%) in RPBE. In rev-vdW-DF2, all of them were too strong. RPBE's error is mostly that of NH₃ and two alkanes, which it binds too weakly or not at all. In rev-vdW-DF2, 7 differences between them of over 0.2 eV (0.61 on average) were 25% off, and 100% had the right sign. So rev-vdW-DF2 missed our pass mark (0.2 eV and 25%, with differences under 50% off and 85% right in sign). Trends between faces are barely tested. No measured case had a halogen, a precursor or a large ligand, or was on Mo or a compound.", "In all 26 whole reactions that were checked against tabulated enthalpies (of metal halides, carbonyls and RuO₄), all four methods put the way from the gaseous precursor to the film too far uphill, by a mean 1.6 to 1.9 eV a molecule (47% to 57% of the mean size). Their spread doesn't show this error, and how it's shared among the steps is unknown.", "A random 75 early fragments were searched again, about three times as hard and from another seed. In rev-vdW-DF2 that found a state over 0.1 eV lower (3% of a mean formation energy) in 6 of them, by at most 0.8 eV. The larger ones among them had had about 50 to 65 starts on PET-MAD, where later ones have 112."], "first_starts_that_became_something_else_on_PET-MAD": {"AlHCl* + H*": 3, "AlH2* + Cl*": 3}, "adsorption_energy_eV": {"reaction": "AlH2Cl(g) → AlH2Cl*", "rev-vdW-DF2": -2.66, "r²SCAN+rVV10": -2.98, "optB88-vdW": -2.64, "RPBE": -2.2, "range": "0.78 eV, 30% of their mean size (0.34 eV without RPBE)", "signs": "agree"}, "formation_energy_eV": {"reaction": "Al(solid) + HCl(g) + 0.5 H2(g) → AlH2Cl*", "rev-vdW-DF2": -2.84, "r²SCAN+rVV10": -3.08, "optB88-vdW": -3.03, "RPBE": -2.41, "range": "0.67 eV, 24% of their mean size (0.24 eV without RPBE)", "signs": "agree"}, "desorption": {"about": "Whole, by detailed balance with an ideal gas, assuming that every collision sticks with no barrier, on 15 sites a nm². It may react sooner. The adsorbate's atoms vibrate harmonically on a rigid slab, with imaginary modes and those under 50 cm⁻¹ raised to that, which understates the entropy of what is loosely bound.", "°C": [200, 300, 400], "rev-vdW-DF2_zero_point_change_on_adsorbing_eV": 0.06, "free_energy_of_adsorption_at_10_Pa_eV": {"rev-vdW-DF2": [-1.39, -1.14, -0.89], "r²SCAN+rVV10": [-1.71, -1.46, -1.21], "optB88-vdW": [-1.37, -1.12, -0.87], "RPBE": [-0.93, -0.67, -0.42]}, "log10_rate_constant_per_s": {"rev-vdW-DF2": [-10.8, -6.0, -2.7], "r²SCAN+rVV10": [-14.2, -8.8, -5.1], "optB88-vdW": [-10.6, -5.9, -2.6], "RPBE": [-5.9, -2.0, 0.7], "range": [8.3, 6.8, 5.8], "range_without_RPBE": [3.6, 2.9, 2.5]}}, "in_rev-vdW-DF2": {"bonded": "Al to 4 Al; H to 1 Al (×2)", "bonds_to_the_slab_Å": {"Al1–Al(s)": [2.74, 2.74, 2.88, 2.88], "H3–Al(s)": [1.7], "H4–Al(s)": [1.7]}, "own_bonds_Å": {"Al1–Cl2": 2.12, "Al1–H3": 1.81, "Al1–H4": 1.8}, "bader_charge_e": -1.13, "bader_charges_e": {"Al1": 1.32, "Cl2": -0.81, "H3": -0.82, "H4": -0.82}, "work_function_eV": {"clean": 4.22, "with_it": 4.95}, "largest_move_of_a_slab_atom_Å": 0.11, "wavenumbers_cm-1": "48 54 130 138 192 489 503 642 997 1037 1426 1491", "poses_and_their_eV_above_it_on_the_structures_mesh": [["Al to 4 Al; H to 1 Al (×2)", 0.0], ["Al to 4 Al and 1 Ni; Cl to 1 Al; H to 1 Al (×2)", 0.02], ["Al to 2 Al; Cl to 1 Al; H to 1 Al", 0.11]], "structure_Å": "Al1 0.00 0.00 1.94; Cl2 0.13 -0.09 4.06; H3 -0.41 1.74 1.66; H4 -1.76 -0.29 1.66; Al(s) 0.37 -1.92 0.01; Al(s) -0.49 2.07 -0.01; Al(s) 1.91 0.40 0.01; Al(s) -2.10 -0.35 -0.01"}, "run_times": ["a search for a fragment's poses with the learned potential PET-MAD (88 atoms): 239 s on 16 vCPUs (Intel Xeon).", "relaxations with a learned potential, and not DFT (88 atoms): 15 s on one shared H100.", "rev-vdW-DF2 relaxation of a slab, 7 runs (84 to 88 atoms): 43 to 180 s each on 16 vCPUs (AMD EPYC, Intel Xeon).", "rev-vdW-DF2 single point on a slab, with a search for lower electronic states, 4 runs (84 to 88 atoms): 25 to 516 s each on 16 vCPUs (AMD EPYC, Intel Xeon).", "r²SCAN+rVV10 single point on a slab, with a search for lower electronic states, 2 runs (84 to 88 atoms): 116 to 214 s each on 16 vCPUs (AMD EPYC, Intel Xeon).", "optB88-vdW single point on a slab, with a search for lower electronic states, 2 runs (84 to 88 atoms): 37 to 84 s each on 16 vCPUs (AMD EPYC, Intel Xeon).", "RPBE single point on a slab, with a search for lower electronic states, 2 runs (84 to 88 atoms): 58 to 78 s each on 16 vCPUs (Intel Xeon).", "rev-vdW-DF2 force constants of an adsorbate by finite differences in the DFT code (88 atoms): 416 s on 16 vCPUs (Intel Xeon)."]}